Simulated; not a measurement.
{"formula": "Mg5InSn3", "space_group": "P6_3/mcm", "property": "relaxed structure and formation energy", "method": {"name": "r²SCAN", "program": "dft", "known_error": "On alloys and other crystals with few anions or none in our tests, it missed measured formation enthalpies by 0.05 eV per atom and volumes by 1.5% on average. Its competing phases and elements may have used any of our builds. Put on one zero, their energies agreed within 0.13 meV per atom in nine of ten, but about one magnetic run in fifty ended in another state."}, "notes": ["A learned potential took the relaxation's first steps, and DFT finished it. No distortion of lower symmetry was looked for, except any that an order of spins or orbitals brings, so the crystal may be unstable against one.", "The values with spin–orbit coupling rest on a further run, with no atom moved. All the others leave it out.", "The hull is built from a list of measured and predicted phases of these elements, in the same method. Most of those were relaxed by a learned potential and then loosely by DFT, which in a few left the potential's cell as it was.", "The states at the Fermi level are averaged over about 0.1 eV.", "A label such as Mg1 counts that element's sites, in the structure's order.", "The formation energy is relative to hcp Mg, tetragonal In and grey Sn.", "Our list of phases has no other structure of this formula, so none was compared.", "r²SCAN puts grey tin, the reference for Sn, about 0.1 eV per atom too far below white tin, the metal (against the real difference in Mehl et al., arXiv:2010.07168). So a metal's formation energy can be about 0.1 eV too high for each Sn atom, as our fit to measured intermetallics also finds, with a wide scatter. That changes its energy above the hull only where elemental Sn is a competing phase."], "values": {"formation_energy_eV_per_atom": -0.085, "energy_above_hull_meV_per_atom": 132, "cohesive_energy_eV_per_atom": 2.39, "band_gap_eV": 0.0, "states_at_fermi_level_per_eV_per_atom": 0.36, "unenhanced_sommerfeld_coefficient_mJ_per_K2_per_mol_of_atoms": 0.85, "density_g_per_cm3": 4.7, "volume_Å3_per_atom": 23.25, "magnetic_order": "none", "formation_energy_with_spin_orbit_eV_per_atom": -0.086, "band_gap_with_spin_orbit_eV": 0.0, "states_at_fermi_level_with_spin_orbit_per_eV_per_atom": 0.37, "dimensions_of_bonding": 3, "is_polar": false, "nearest_neighbours_Å": {"Mg–Sn": 2.9, "In–In": 3.08, "Mg–Mg": 3.08}, "neighbours": {"Mg1": "8 Mg (2 at 3.08 and 6 at 3.46 Å) and 6 Sn at 3.20 Å", "Mg2": "5 Sn (1 at 2.90, 2 at 3.02 and 2 at 3.14 Å), 2 In at 3.08 Å and 4 Mg at 3.46 Å", "In": "2 In at 3.08 Å, 6 Mg at 3.08 Å and 6 Sn at 3.63 Å", "Sn": "9 Mg at 2.90 to 3.20 Å and 2 In at 3.63 Å"}, "shortest_distances_of_other_pairs_Å": {"Sn–Sn": 3.84}, "lowest_mixture_of_other_formulas": [{"formula": "Mg2Sn", "space_group": "Fm-3m", "share_of_atoms": 0.833, "formation_energy_eV_per_atom": -0.26, "structure_is_from": "the Materials Project"}, {"formula": "In", "share_of_atoms": 0.111}, {"formula": "Sn", "share_of_atoms": 0.056}], "energy_above_that_mixture_meV_per_atom": 132}, "structure": {"cell": {"a": 8.858, "c": 6.16}, "sites": [["Mg", "4d", "1/3", "2/3", 0], ["Mg", "6g", 0.3015, 0, 0.25], ["In", "2b", 0, 0, 0], ["Sn", "6g", 0.6292, 0, 0.25]], "relaxed_in": "r²SCAN", "before_relaxation": {"source": "a calculated one from the Alexandria database", "space_group": "P6_3/mcm", "cell": {"a": 8.9, "c": 6.27}, "sites": [["Mg", "4d", "1/3", "2/3", 0], ["Mg", "6g", 0.3053, 0, 0.25], ["In", "2b", 0, 0, 0], ["Sn", "6g", 0.6323, 0, 0.25]]}}, "notes_on_the_results": {"notes": ["No lower state came from starting with parallel or opposed spins."]}, "run_times": {"relaxation_and_ground_state": ["The learned potential PET-MAD, first guess at the structure, which DFT may not use (18 atoms): 14 s on 4 vCPUs (AMD EPYC).", "r²SCAN single point, 5 runs (18 atoms): from 7 s (96 k-points, light settings) to 42 s (96 k-points, spin-polarised, light settings) on 4 vCPUs, summing to 99 s.", "r²SCAN single point, 5 runs: from 8 s (18 atoms, 288 k-points) to 27 s (36 atoms, 48 k-points, spin-polarised, light settings) on 16 vCPUs, summing to 74 s.", "r²SCAN relaxation, 2 runs (18 atoms): 13 s (288 k-points, 4 steps) and 23 s (150 k-points, 5 steps) on 16 vCPUs.", "r²SCAN single point with band energies (18 atoms, 175 k-points, bands at 78 k-points): 12 s on 16 vCPUs (AMD EPYC).", "r²SCAN single point with density of states (18 atoms, 80 k-points, 640-point k-mesh for the density of states): 13 s on 16 vCPUs (AMD EPYC).", "r²SCAN+SOC single point with density of states (18 atoms, 80 k-points, 640-point k-mesh for the density of states): 24 s on 16 vCPUs (AMD EPYC).", "Together these used 50 vCPU-minutes."]}}